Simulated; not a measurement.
{"property": "energy of a planar fault", "host": "InAs", "host_structure": "zinc-blende", "fault": "coherent twin boundary on (1 1 1)", "condition": "−2% of biaxial strain", "series": ["The coherent twin boundary on (1 1 1) in zinc-blende InAs, by biaxial strain"], "definition": "The energy is the excess over the perfect crystal, for each unit of the fault's area. The twin is a rotated one, which keeps the crystal's polarity. The strain lies in the fault's plane, and the crystal is free along the normal.", "method": "r²SCAN, with plane waves and PAW, in a periodic cell of 40 atoms with no vacuum, and two boundaries in its 71 Å. The stacking defines the structure, so none was searched for. The atoms and the cell relaxed along the normal, keeping the threefold symmetry. The plane waves faded out smoothly about a cutoff of 390 eV, with Gaussian smearing of 0.01 eV, and energies are taken to zero width. It was relaxed on 6×6×1 k-points, and its energy is on 11×11×1. The DFT code's search for lower electronic states ran on each final structure, and included magnetic ones. HSE06, PBEsol and LDA repeated it as single points on r²SCAN's structures, at 300, 300 and 300 eV. The structures were scaled by 0.996 for PBEsol and 0.986 for LDA, which brings the pure host to that functional's own volume. HSE06 took the coarser mesh, and its energies add r²SCAN's change from that to the finer one. TASK gave band edges alone. There is no spin–orbit coupling, and no vibration or temperature. Neighbours are listed out to 3.23 Å, or to 1.22 times the nearest one's distance if that is more.", "known_errors": "Against measured intrinsic, I2 and single Shockley faults in 20 semiconductors, the median error was 10% (6 mJ/m²) in r²SCAN, 11% in HSE06, 18% in PBEsol and 29% in LDA. r²SCAN missed by a factor of 1.7 to 4.6 in ZnO, where it was low, and in GaN, InN, BeO, ZnS and ZnSe, where it was high. Other stackings' energies weren't checked. Cells half as long again moved 14 faults' energies by 1.2 mJ/m² (0.5%) on average, and at most by 9 (2.5%). The effect of strain or of carriers hasn't been checked against measurements.", "fault_energy_mJ_per_m2": {"r2SCAN": 11.1, "HSE06": 10.0, "PBEsol": 12.1, "LDA": 13.0}, "agreement": "The methods agree on the sign. They span 3, or 26% of their mean size.", "band_edges": {"about": "These are one-electron levels of the repeated cell, with no exciton. Each shift is from the perfect crystal's edge, aligned by the atoms' potentials midway between faults, and a narrowing over the gap means that the bands overlap. r²SCAN looked for the edges at the crystal's valleys and along lines of the plane's zone, and the other functionals took its best k-points, which are in the cell's first two reciprocal vectors. A share is a level's within 4 Å of a fault's middle, where 20% of the atoms lie. A level that the fault binds weakly or repels depends on the faults' spacing, and on the field that their steps of potential leave between them. A shift away from the gap comes from the repetition, and a lone fault has none. Against 12 measured falls of an exciton's energy at stacking faults, HSE06's narrowing had a median error of 23% (0.03 eV). It was within 15% for six of seven faults in 4H-SiC and 78% too large for the (4,1) fault, and 31 to 52% too small in GaN, ZnO and GaAs. Other boundaries' levels weren't checked. Cells half as long again moved five narrowings by 0.02 eV (14%) on average, and more than doubled 3C-SiC's, which is polar.", "HSE06": {"perfect_gap_eV": 0.423, "narrowing_eV": -0.003, "last_filled_level": {"shift_eV": 0.005, "share_near_a_fault": 0.24, "k_in_the_plane": [0.0, 0.0]}, "first_empty_level": {"shift_eV": 0.008, "share_near_a_fault": 0.19, "k_in_the_plane": [0.0, 0.0]}}, "r2SCAN": {"perfect_gap_eV": 0.147, "narrowing_eV": -0.004, "last_filled_level": {"shift_eV": 0.005, "share_near_a_fault": 0.25, "k_in_the_plane": [0.0, 0.0]}, "first_empty_level": {"shift_eV": 0.009, "share_near_a_fault": 0.19, "k_in_the_plane": [0.0, 0.0]}}, "TASK": {"perfect_gap_eV": 0.744, "narrowing_eV": -0.005, "last_filled_level": {"shift_eV": 0.004, "share_near_a_fault": 0.24, "k_in_the_plane": [0.0, 0.0]}, "first_empty_level": {"shift_eV": 0.009, "share_near_a_fault": 0.19, "k_in_the_plane": [0.0, 0.0]}}, "agreement_on_the_narrowing": "Every method is within 0.01 of zero."}, "rise_in_an_electron's_potential_energy_across_the_fault_towards_the_cation_face_eV": {"r2SCAN": 0.005, "HSE06": 0.007, "PBEsol": 0.003, "LDA": 0.001}, "at_the_fault_r2SCAN": {"energy_for_each_cell_of_the_plane_meV": 10.7, "area_of_that_cell_ang2": 15.52, "on_the_coarser_mesh_mJ_per_m2": 10.4, "expansion_along_the_normal_ang": 0.002, "layers_by_cubic_or_hexagonal_stacking": "ccccchccccccccchcccc", "nearest_inequivalent_atoms": [{"element": "In", "height_ang": -4.89, "stacking": "cubic", "neighbours_ang": "3 As at 2.615, 1 As at 2.638", "bader_charge_e": 0.85}, {"element": "As", "height_ang": -2.26, "stacking": "cubic", "neighbours_ang": "3 In at 2.616, 1 In at 2.638", "bader_charge_e": -0.85}, {"element": "In", "height_ang": -1.32, "stacking": "hexagonal", "neighbours_ang": "3 As at 2.616, 1 As at 2.646", "bader_charge_e": 0.85}, {"element": "As", "height_ang": 1.32, "stacking": "hexagonal", "neighbours_ang": "3 In at 2.615, 1 In at 2.646", "bader_charge_e": -0.85}, {"element": "In", "height_ang": 2.25, "stacking": "cubic", "neighbours_ang": "3 As at 2.615, 1 As at 2.638", "bader_charge_e": 0.85}, {"element": "As", "height_ang": 4.89, "stacking": "cubic", "neighbours_ang": "3 In at 2.615, 1 In at 2.638", "bader_charge_e": -0.85}]}, "perfect_crystal_r2SCAN": {"space_group": "F-43m (216)", "unstrained_cell_to_which_the_indices_refer": {"a_ang": 6.109, "b_ang": 6.109, "c_ang": 6.109, "alpha": 90.0, "beta": 90.0, "gamma": 90.0}, "bulk_modulus_at_fixed_shape_and_sites_GPa": 57, "unstrained_gap_eV": 0.09, "stress_xx_yy_zz_GPa_tension_positive": [-2.6, -2.6, 0.0], "atoms": [{"element": "As", "neighbours_ang": "3 In at 2.615, 1 In at 2.639", "bader_charge_e": -0.85}, {"element": "In", "neighbours_ang": "3 As at 2.615, 1 As at 2.639", "bader_charge_e": 0.85}]}, "structure_r2SCAN": {"space_group": "P6_3mc (186)", "cell_ang": [[4.233, 0.0, 0.0], [2.117, 3.666, 0.0], [0.0, 0.0, 71.398]], "atoms_ang": ["In 0.000 0.000 -0.003", "As 0.000 0.000 2.637", "In 4.233 2.444 3.566", "As 4.233 2.444 6.206", "In 2.117 1.222 7.136", "As 2.117 1.222 9.775", "In 0.000 0.000 10.705", "As 0.000 0.000 13.344", "In 4.233 2.444 14.274", "As 4.233 2.444 16.912", "In 2.117 1.222 17.846", "As 2.117 1.222 20.492", "In 4.233 2.444 21.421", "As 4.233 2.444 24.059", "In 0.000 0.000 24.989", "As 0.000 0.000 27.628", "In 2.117 1.222 28.558", "As 2.117 1.222 31.197", "In 4.233 2.444 32.127", "As 4.233 2.444 34.766", "In 0.000 0.000 35.696", "As 0.000 0.000 38.336", "In 2.117 1.222 39.265", "As 2.117 1.222 41.905", "In 4.233 2.444 42.835", "As 4.233 2.444 45.474", "In 0.000 0.000 46.404", "As 0.000 0.000 49.043", "In 2.117 1.222 49.973", "As 2.117 1.222 52.611", "In 4.233 2.444 53.545", "As 4.233 2.444 56.191", "In 2.117 1.222 57.120", "As 2.117 1.222 59.758", "In 0.000 0.000 60.688", "As 0.000 0.000 63.327", "In 4.233 2.444 64.257", "As 4.233 2.444 66.896", "In 2.117 1.222 67.826", "As 2.117 1.222 70.465"]}, "run_times": ["r²SCAN relaxation of the perfect crystal, in the DFT code (2 atoms): 10 s on 8 vCPUs (AMD EPYC).", "r²SCAN relaxation of a fault, with single points of it and of the perfect crystal, in the DFT code (40 atoms): 321 s on 16 vCPUs (AMD EPYC).", "HSE06 single points on r²SCAN's structures, in the DFT code (40 atoms): 2,962 s on 16 vCPUs (Intel Xeon).", "PBEsol search for the perfect crystal's volume, in the DFT code (2 atoms): 4 s on 8 vCPUs (AMD EPYC).", "PBEsol single points on r²SCAN's structures, in the DFT code (40 atoms): 307 s on 16 vCPUs (Intel Xeon).", "LDA search for the perfect crystal's volume, in the DFT code (2 atoms): 4 s on 8 vCPUs (AMD EPYC).", "LDA single points on r²SCAN's structures, in the DFT code (40 atoms): 307 s on 16 vCPUs (Intel Xeon).", "TASK single points on r²SCAN's structures, in the DFT code (40 atoms): 855 s on 16 vCPUs (Intel Xeon 6975P-C)."]}